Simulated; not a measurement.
{"formula": "Ca2GaN", "space_group": "P2_1/m", "property": "band gap", "method": {"name": "HSE06, without phonons or spin–orbit coupling", "program": "dft", "known_error": "In our tests HSE06 closed several narrow gaps, of up to 0.3 eV, and an optical one of 0.75 eV. A zero can also be false where the real crystal has a lower symmetry."}, "notes": ["The calculation keeps the crystal's symmetry, so it could miss a gap that needs orbitals or charges to order, or atoms to pair."], "caution": "The crystal's structure or ground state is in some doubt; see the notes after the results.", "structure": {"cell": {"a": 6.197, "b": 3.615, "c": 8.204, "beta": 106.52}, "sites": [["Ca", "2e", 0.1384, 0.25, 0.1621], ["Ca", "2e", 0.3533, 0.25, 0.8467], ["Ga", "2e", 0.8578, 0.25, 0.4941], ["N", "2e", 0.7471, 0.25, 0.9887]], "relaxed_in": "r²SCAN", "starting_structure": "a calculated one from the Alexandria database"}, "values": {"band_gap_eV": 0.0}, "ground_state": {"method": "r²SCAN", "program": "dft", "energy_above_hull_meV_per_atom": 101, "band_gap_eV": 0.0, "magnetic_order": "none"}, "notes_on_the_results": {"notes": ["The remaining notes are on the crystal's structure and ground state.", "Another structure of this formula, one built by analogy with a form of Ca₂InN, in space group Cmcm, lies 45 meV per atom below the crystal."]}, "run_times": {"this_property": ["HSE06 single point with band energies (8 atoms, 96 k-points, bands at 9 k-points): 40 s on 16 vCPUs (Intel Xeon)."]}}